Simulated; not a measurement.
{"formula": "CoSb2O6", "space_group": "P-31m", "property": "Bader charges", "method": {"name": "r²SCAN+U (U = 2.3 eV on Co), with Bader's analysis of the density", "program": "our DFT code", "known_error": "In our tests on over 100 crystals, our DFT code's and VASP's mean charges of an element differed by 0.01 e in the median, and by about 0.3 e at most, in perchlorates, where our DFT code's match a calculation with all the electrons."}, "notes": ["A Bader charge is not an oxidation state: in a salt it's usually smaller, and in an alloy it also counts how the atoms share the space.", "Our own script averages the atoms' charges, and gives any maximum of the density on a bond between two like atoms of a non-metal or metalloid to those atoms.", "The values leave out spin–orbit coupling.", "The remaining notes are on the crystal's structure and ground state.", "In our tests on oxides, the gap in r²SCAN with a U missed measured ones by 0.5 eV on average, and was about as often too wide as too narrow.", "r²SCAN+U can choose the wrong magnetic order, or give one to a crystal that really has none."], "caution": "The crystal's structure or ground state is in some doubt; see the notes after the results.", "values": {"mean_charges_e": {"Co": 1.5, "Sb": 3.05, "O": -1.27}, "mean_basin_volumes_Å3": {"Co": 10.0, "Sb": 9.0, "O": 12.8}}, "structure": {"cell": {"a": 5.193, "c": 4.481}, "sites": [["Co", "1a", 0, 0, 0], ["Sb", "2d", "1/3", "2/3", 0.5], ["O", "6k", 0.3516, 0, 0.263]], "relaxed_in": "r²SCAN+U (U = 2.3 eV on Co)", "starting_structure": "a calculated one from the Open Quantum Materials Database"}, "ground_state": {"method": "r²SCAN+U", "program": "our DFT code", "energy_above_hull_meV_per_atom": 82, "magnetic_order": "antiferromagnetic"}, "notes_on_the_results": {"notes": ["The remaining notes are on the crystal's structure and ground state.", "The crystal lies 82 meV per atom above another structure of this formula, a measured one (COD 1530639) in space group P4_2/mnm."]}, "run_times": {"this_property": ["Our DFT code, r²SCAN+U single point with Bader charges (18 atoms, 245 k-points, spin-polarised): 16 s on 16 vCPUs (AMD EPYC)."]}}